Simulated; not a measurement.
{"formula": "BaCu2GeS4", "space_group": "I222", "property": "effective masses", "method": {"name": "r²SCAN without spin–orbit coupling or phonons, as the bare bands' conductivity masses, averaged over each edge's carriers at 300 K", "program": "The DFT code and BoltzTraP2 26.3.1"}, "notes": ["A carrier's mass is the harmonic mean over directions.", "The distance to the next band is the least at one k-point, among the states within 0.1 eV of the edge.", "Coordinates of k are in the reciprocal axes of the conventional cell.", "The remaining notes are on the crystal's structure and ground state.", "r²SCAN puts Cu's and Ag's filled d levels too high, so such a compound's gap is typically 0.6 to 1.1 eV too narrow, and can close."], "caution": "Some of these results are doubtful; see the notes after them.", "structure": {"cell": {"a": 6.201, "b": 7.338, "c": 8.093}, "sites": [["Ba", "2a", 0, 0, 0], ["Cu", "4j", 0, 0.5, 0.163], ["Ge", "2c", 0, 0, 0.5], ["S", "8k", 0.2118, 0.1702, 0.6618]], "relaxed_in": "r²SCAN", "starting_structure": "a calculated one from the Alexandria database"}, "values": {"electron_mass_mₑ": 0.46, "electron_masses_by_direction_mₑ": {"along c": 0.37, "along a": 0.44, "along b": 0.65}, "electron_density_of_states_mass_mₑ": 0.46, "effective_density_of_conduction_states_at_300_K_per_cm3": 7.9e+18, "conduction_bottom_at": "zone-boundary point k = (0, 0, 1)", "distance_to_the_next_conduction_band_eV": 1.66, "hole_mass_mₑ": 0.7, "hole_masses_by_direction_mₑ": {"along b": 0.5, "along c": 0.7, "along a": 1.1}, "hole_density_of_states_mass_mₑ": 0.7, "effective_density_of_valence_states_at_300_K_per_cm3": 1.5e+19, "valence_top_at": "zone-boundary point k = (0, 0, 1)", "distance_to_the_next_valence_band_eV": 1.23}, "ground_state": {"method": "r²SCAN", "program": "dft", "energy_above_hull_meV_per_atom": 38, "magnetic_order": "none"}, "notes_on_the_results": {"notes": ["The gap of these bands, 0.89 eV, is well under HSE06's with spin–orbit coupling, 1.73, so their edges may be other states than the real ones, or have other shapes.", "The remaining notes are on the crystal's structure and ground state.", "The crystal lies 38 meV per atom above another structure of this formula, one from the Materials Project in space group P3_121."], "on_the_method": {"known_error": "These bands' gap is far from HSE06's, which our tests don't cover, and a light band's mass can then be off by a factor of two or more."}}, "run_times": {"this_property": ["r²SCAN single point with band energies, 4 runs (8 atoms, 5×5×5 k-mesh): from 13 s (bands at 35 k-points) to 16 s (bands at 111 k-points) on 4 vCPUs (AMD EPYC), summing to 59 s.", "r²SCAN single point with band energies, 2 runs (8 atoms, 5×5×5 k-mesh, bands at 320 k-points): 14 to 18 s each on 16 vCPUs (AMD EPYC).", "BoltzTraP2, band interpolation and Boltzmann transport (8 atoms, 2 bands, 261 irreducible k-points): 16 s on 4 vCPUs (AMD EPYC).", "Together these used 14 vCPU-minutes."]}}